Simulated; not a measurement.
{"title": "A matched pair for the selective deposition of Mo: MoCl₅, with AcOH as the inhibitor, on TiN(100) and on Al₂O₃", "precursor": "MoCl₅ [molybdenum pentachloride]", "inhibitor": "AcOH [acetic acid]", "co-reactant": "H₂ [hydrogen]", "series": ["Selective deposition: each precursor, after AcOH [acetic acid], on two surfaces. The first is bare TiN(100), and the second is amorphous Al₂O₃ with 7.2 OH per nm²", "Selective deposition: MoCl₅ [molybdenum pentachloride], after each inhibitor, on two surfaces. The first is bare TiN(100), and the second is amorphous Al₂O₃ with 7.2 OH per nm²"], "method": "Plane-wave PAW DFT, on periodic slabs. Learned potentials quenched any glass and proposed the poses and paths, and r²SCAN+rVV10 refined the lowest, so it gives the structures, bond lengths and charges. The other functionals' energies are single points on those structures, with hybrids only where the slab has a gap. A lower pose or path may exist, and only a few sorts of first reaction were searched. On a layer those were up to three sorts at what is left of the surface, and one attack on the inhibitor.", "known_errors": "Such calculations failed our test of whether they predict a measured selectivity. A kinetic rule, which we fixed beforehand, turned their energies into a call of growth on one surface, on the other, or with no selectivity. It was right for 22 of 50 published cases (44%), where always saying “no selectivity” is right for 25. Of the 25 selective cases it got 6 and had 3 backwards, and it called 9 of the other 25 selective. Where all the functionals agreed it was right for 19 of 38. On 24 further cases it got 11, as does that same guess. This tests the slabs, the energies and that rule together, and says nothing of any one energy's accuracy. The simpler comparisons of rates that are given here weren't tested themselves, and neither they nor the methods' agreement should be read as a forecast of whether or where a film grows. Each surface is one small, ideal patch, which is taken to stay as it is. A rate is that of the most reactive site that was found, however scarce, so a face with few such sites can seem as reactive as one with many. Steps, grain boundaries, dirt, later reactions, the precursor's decomposition in the gas and the growth of nuclei are left out, so a ratio of first steps' rates isn't a film's selectivity. This method's transition states missed our check against measurements: r²SCAN+rVV10 put 18 of 19, mostly of small molecules on silicon and metals, lower against the gas than experiments do, and was off by 0.38 eV on average (76% of their mean size, or 3.7 decades in a rate at 250 °C), and rev-vdW-DF2 by 0.30 eV (59%). A second check judged r²SCAN+rVV10's mean errors by pass marks that we fixed beforehand. Its measurements are mostly of small molecules, and its desorptions mostly of weakly bound ones, near 200 K. The 55 free-energy barriers to desorption from metals were 22% off, mostly too high, which passes, but is no better than guessing one value for all (rev-vdW-DF2 was 30% off, mostly too low, and misses). Without Au and Ag r²SCAN+rVV10's error is 32%, which would miss. The 31 on bare oxides and graphite were 18% off, which passes (rev-vdW-DF2 was 29% off, and misses). The 20 prefactors of desorption were 1.5 decades off, mostly too high, which only just passes, but is no better than guessing one value for all. The 16 free-energy barriers to a first reaction on metals were 26% off, mostly too low, which misses (rev-vdW-DF2 was 26% off, mostly too low, and misses). The 14 free-energy barriers to a layer's decomposition on metals were 51% off, mostly too high, which misses, and is no better than guessing one value for all (rev-vdW-DF2 was 50% off, and misses). The worst was four times too high, in a perfect layer that left its fragments no free site, and 3 more layers gave no value. The 10 chances that a precursor reacts at a collision were 4.2 decades off, too high in 8, which misses, and is no better than guessing one value for all (rev-vdW-DF2 was 4.0 decades off, too high in 8, and misses). About half of those references are our estimates from the dose that saturates a face, whereas the calculation is for its best site. The 12 chances that H₂ or CH₄ reacts at a collision with a metal were 1.6 decades off, too high in 12, which passes (rev-vdW-DF2 was 1.0 decades off, too high in 10, and passes). The 43 full layers' densities were 27% off, which misses. On metals the outcome was right for 42 of 43 molecules that react on heating, and 18 of 27 that leave whole, which misses. Another 5 of its slowest cases hadn't ended. No rate was checked for a precursor of Mo, Ru or Hf, on a native oxide, or for any precursor on a layer. The Al₂O₃ slab isn't in its lowest form. The values here count from the slab as it was prepared, unless they say otherwise.", "definitions": "Energies are electronic ones, in eV, with no zero-point term. A binding energy, a top and a reaction energy count from the surface and the molecule apart, and are negative where they lie lower. A reaction's top is its highest saddle, or what stands in for one, and its products may lie higher still. Its barrier is that top above the whole molecule's bound state, as it's given. No barrier was searched between that state and the gas or a path's start, so the desorption barrier is taken as the binding's size. A reaction's values are those of the site where its path was followed, and its product may lie lower at another. A table of the fastest reaction's rates takes each method's own fastest at each temperature. But on a layer each reaction's way in from the gas was followed too, and gives the top where it's the harder step. A layer's loss counts from the intact layer, with any co-reactant apart. It's that of one of the better-held molecules, so a weaker one may go sooner, and the last ones later. A method that has no value for it is given r²SCAN+rVV10's in the fates. Those and the uptakes are a freshly dosed layer's, before any co-reactant. A star marks what is bound to the surface, and ·H a molecule or ligand that has taken up a hydrogen.", "rates": {"about": "Rates are by transition-state theory, from each named method's energies on r²SCAN+rVV10's structures, with a value for each temperature. The spread is the range of the methods' logarithms. rev-vdW-DF2 and optB88-vdW are close kin, so their agreement shows little. Gases are ideal, with their translation, rigid rotation, symmetry number and spin. Calculated vibrations are r²SCAN+rVV10's harmonic ones, of the whole molecule and of the surface's light atoms that it engages. A small imaginary one counts as real, and any under 50 cm⁻¹ is raised to that. Vibrations from the clean face are r²SCAN+rVV10's harmonic ones for the same sort of state without the inhibitor, so they leave out any entropy that crowding takes. Estimated vibrations come from a rule of ours, which turns a gas's rigid motions into soft vibrations and is fitted to calculated ones, so their prefactors are only typical ones. On 919 calculated states, most of them outside that fit, it misses the free energy's thermal part by 12% on average (about 13-fold in a rate at 280 °C), and by far more with bulky ligands, so it's shifted to match a like calculated state where there is one. Every site is taken to cover 0.2 nm², to match the calculated one, to ignore its neighbours and to trap each molecule that strikes it while it's empty. Desorption follows from that by detailed balance. “At once” marks a constant over kT/h, about 10¹³ s⁻¹, where this theory fails and no spread is given. A reaction's rate is how fast an unreacted site is converted for good, if that were its only reaction. A product can fall back until its by-product leaves, or until a further step uses it up, which is assumed to take a second. Only the time that a site spends unreacted is counted, so a rate can exceed that step's. A layer's group that leaves as a molecule counts as lost only once it's in the gas. An H atom that splits off an arriving molecule on a metal is assumed not to return. The rate includes the wait for a molecule, so it can't exceed the collisions, and methods that all reach that limit may still differ on the barrier. Tunnelling, other conformers and a weakly bound molecule's free gliding are left out, so the spread isn't the whole error. These are single steps on an ideal face, and not rates of growth.", "celsius": [250, 400, 550], "pressures_Pa": {"precursor": 10, "inhibitor": 100, "co-reactant": 100}}, "surfaces": {"TiN(100)": {"is": "bare TiN(100)", "work_function_eV": {"r²SCAN+rVV10": 2.79}}, "Al₂O₃": {"is": "amorphous Al₂O₃ with 7.2 OH per nm²", "note": "This is one patch of 1.1 nm² of one glass, whose sites differ from each other and from other patches'.", "its_form_here": "These are the values of another form of the surface, 0.15 eV below the prepared one in r²SCAN+rVV10, to which it relaxed once a molecule was taken off.", "slab's_band_edges_from_the_vacuum_eV": {"r²SCAN+rVV10": {"highest_filled": -6.02}, "HSE06-D3(BJ)": {"highest_filled": -6.81, "lowest_empty": -1.44}}}}, "precursor_on_the_clean_surfaces": {"TiN(100)": {"cell": "1.16 nm², 104 atoms before the gas, 3×3 k-points and 510 eV", "whole_molecule": {"held_by": "4 bonds between its Cl and the face's Ti and 1 bond between its Mo and the face's N", "shortest_distances_Å": {"its Cl to the face's Ti": 2.42, "its Mo to the face's N": 2.23}, "its_most_stretched_bond": "Mo–Cl, by 10%", "bader_charge_of_the_bound_molecule_e": -1.43, "binding_energy_eV": {"r²SCAN+rVV10": -6.57, "rev-vdW-DF2": -5.69, "optB88-vdW": -5.89, "spread": "0.88 eV (13%)"}, "vibrations": "calculated", "desorption": {"log10_prefactor_per_second_at_400_C": 18.9, "log10_rate_constant_per_second": {"r²SCAN+rVV10": [-43.1, -29.3, -20.5], "rev-vdW-DF2": [-34.6, -22.7, -15.1], "optB88-vdW": [-36.6, -24.2, -16.4], "spread": [8.5, 6.6]}}}, "fastest_reaction_by_r²SCAN+rVV10_at_400_C": {"equation": "MoCl₅ → MoCl₄* + Cl*", "doubts": ["Some of these results are doubtful; see the notes after them."], "sort": "scission of its Mo–Cl bond", "lengths_at_its_top_Å": {"Mo–Cl, parting": 3.46}, "bader_charge_of_the_gas's_atoms_at_its_end_e": -1.78, "reaction_energy_eV": {"r²SCAN+rVV10": -6.79, "rev-vdW-DF2": -5.97, "optB88-vdW": -6.19, "spread": "0.82 eV (12%)"}, "vibrations": "calculated", "log10_prefactor_per_second_at_400_C": 12.8, "notes_on_the_results": {"doubts": ["By r²SCAN+rVV10 at 400 °C its product mostly falls back, so its rate rests on the assumed further step, and would be higher if that is quicker."]}}}}, "inhibitor_on_the_clean_surfaces": {"TiN(100)": {"cell": "1.16 nm², 104 atoms before the gas, 3×3 k-points and 540 eV", "doubts": ["Some of these results are doubtful; see the notes after them."], "whole_molecule": {"held_by": "1 bond between its O and the face's Ti and 1 hydrogen bond between its H and the face's N", "shortest_distances_Å": {"its O to the face's Ti": 2.17, "its H to the face's N": 1.56}, "its_most_stretched_bond": "O–H, by 9%", "bader_charge_of_the_bound_molecule_e": -0.11, "binding_energy_eV": {"r²SCAN+rVV10": -1.21, "rev-vdW-DF2": -1.04, "optB88-vdW": -1.12, "spread": "0.17 eV (14%)"}, "vibrations": "calculated", "desorption": {"log10_prefactor_per_second_at_400_C": 16.9, "log10_rate_constant_per_second": {"r²SCAN+rVV10": [5.9, 8.4, 9.9], "rev-vdW-DF2": [7.5, 9.6, 10.9], "optB88-vdW": [6.8, 9.1, 10.5], "spread": [1.6, 1.2, 1.0]}}}, "fastest_reaction_by_r²SCAN+rVV10_at_400_C": {"equation": "AcOH → OAc* + H*, by O–H scission, with the H going to the face's N", "doubts": ["Some of these results are doubtful; see the notes after them."], "sort": "scission of its O–H bond at the face's N", "lengths_at_its_top_Å": {"O–H, parting": 1.17, "H–N, forming": 1.35}, "bader_charge_of_the_gas's_atoms_at_its_end_e": -0.4, "reaction_energy_eV": {"r²SCAN+rVV10": -1.87, "rev-vdW-DF2": -1.57, "optB88-vdW": -1.7, "spread": "0.30 eV (16%)"}, "vibrations": "calculated", "notes_on_the_results": {"doubts": ["By r²SCAN+rVV10 at 400 °C its H could return within a second, so its rate holds only if that H is carried off."]}}, "notes_on_the_results": {"doubts": ["The program warned of the electronic state or energy of the bound molecule (density in vacuum)."]}}, "Al₂O₃": {"doubts": ["Some of these results are doubtful; see the notes after them."], "whole_molecule": {"held_by": "1 bond between its O and the face's Al and 1 hydrogen bond between its H and the face's O", "shortest_distances_Å": {"its O to the face's Al": 1.88, "its H to the face's O": 1.4}, "its_most_stretched_bond": "O–H, by 12%", "bader_charge_of_the_bound_molecule_e": -0.08, "binding_energy_eV": {"r²SCAN+rVV10": -1.5, "rev-vdW-DF2": -1.32, "optB88-vdW": -1.42, "HSE06-D3(BJ)": -1.42, "ωB97M-V": -1.42, "spread": "0.18 eV (12%)"}, "vibrations": "calculated", "desorption": {"log10_prefactor_per_second_at_400_C": 18.1, "log10_rate_constant_per_second": {"r²SCAN+rVV10": [4.5, 7.6, 9.5], "rev-vdW-DF2": [6.2, 8.9, 10.5], "optB88-vdW": [5.3, 8.2, 10.0], "HSE06-D3(BJ)": [5.3, 8.2, 10.0], "ωB97M-V": [5.3, 8.2, 10.0], "spread": [1.7, 1.3, 1.0]}}}, "fastest_reaction_by_r²SCAN+rVV10_at_400_C": {"equation": "OH* + AcOH → OAc* + H₂O", "sort": "condensation of its O–H with the face's O–H group", "lengths_at_its_top_Å": {"O–H, parting": 1.03, "H–O, forming": 1.53, "Al–O, forming": 2.64}, "reaction_energy_with_the_by_product_in_the_gas_eV": {"r²SCAN+rVV10": -0.63, "rev-vdW-DF2": -0.54, "optB88-vdW": -0.62, "HSE06-D3(BJ)": -0.71, "ωB97M-V": -0.67, "spread": "0.17 eV (27%)"}, "the_same_with_the_product_settled_to_a_lower_form_which_the_rates_do_not_use_eV": {"r²SCAN+rVV10": -0.81, "rev-vdW-DF2": -0.67, "optB88-vdW": -0.75, "HSE06-D3(BJ)": -0.77, "ωB97M-V": -0.9, "spread": "0.23 eV (28%)"}, "desorption_barrier_of_the_by_product_eV": {"r²SCAN+rVV10": 0.39, "rev-vdW-DF2": 0.35, "optB88-vdW": 0.35, "HSE06-D3(BJ)": 0.23, "ωB97M-V": 0.24, "spread": "0.16 eV (41%)"}, "vibrations": "calculated and estimated", "log10_prefactor_per_second_at_400_C": 13.4}, "other_reactions": [{"equation": "AcOH → OAc* + H*, by O–H scission", "doubts": ["Some of these results are doubtful; see the notes after them."], "r²SCAN+rVV10": {"reaction_energy_eV": -1.46}, "notes_on_the_results": {"doubts": ["At 400 °C its product mostly falls back.", "Its top is a saddle that a separate search of ours found, and wasn't converged again here.", "Its reaction energy is that of a lower form of the product, to which no way was calculated."]}}], "notes_on_the_results": {"doubts": ["One of the face's protons moved to, or well towards, another atom under the bound molecule. The binding includes that, and no barrier to it was searched for."]}}}, "inhibitor_layers": {"TiN(100)": {"form": "a layer of C₂H₃O₂ from AcOH, held by O–Ti bonds (AcOH → C₂H₃O₂* + ½ H₂)", "molecules_in_the_cell": 10, "molecules_per_nm2": 5.6, "height_Å": 4.5, "bonds_to_the_face": {"O–Ti": {"for_each_molecule": 2.0, "mean_Å": 2.05}}, "share_of_the_face_hidden_from_above": 0.87, "widest_opening_from_above_Å": 1.7, "widest_opening_with_one_missing_Å": 4.1, "energy_of_adding_the_first_eV": {"r²SCAN+rVV10": -2.52, "rev-vdW-DF2": -2.22, "optB88-vdW": -2.38, "spread": "0.30 eV (12%)"}, "loss_by_heat": {"equation": "C₂H₃O₂* → C₂H₃O* + O*", "doubts": ["An acid's layer on a metal may also decompose by C–H scission, which wasn't searched, and so may go far sooner than this.", "Some of these results are doubtful; see the notes after them."], "reaction_energy_eV": {"r²SCAN+rVV10": 1.97, "rev-vdW-DF2": 2.08, "optB88-vdW": 1.93, "spread": "0.15 eV (8%)"}, "vibrations": "calculated and estimated", "notes_on_the_results": {"doubts": ["By r²SCAN+rVV10 at 400 °C its product mostly falls back, so its rate of crossing is an upper limit on its decomposing by this path.", "In C₂H₃O₂* → C₂H₃O* + O* nothing was followed to the gas. Its products lie where the path ended, which may be far above their lowest places. So the molecule may decompose nearly as fast as it crosses that top."]}}, "loss_by_H₂": {"equation": "C₂H₃O₂* + H₂ → AcOH + H*", "doubts": ["Some of these results are doubtful; see the notes after them."], "note": "In r²SCAN+rVV10 its top is crossed far faster than this, and the rate is set by the escape of what leaves.", "reaction_energy_with_the_by_product_adsorbed_eV": {"r²SCAN+rVV10": 1.04, "rev-vdW-DF2": 1.06, "optB88-vdW": 1.09, "spread": "0.05 eV (5%)"}, "reaction_energy_with_the_by_product_in_the_gas_eV": {"r²SCAN+rVV10": 2.88, "rev-vdW-DF2": 2.73, "optB88-vdW": 2.93, "spread": "0.20 eV (7%)"}, "vibrations": "calculated", "log10_rate_per_molecule_per_second": {"r²SCAN+rVV10": [-19.5, -13.3, -9.4], "rev-vdW-DF2": [-18.1, -12.2, -8.5], "optB88-vdW": [-20.0, -13.7]}, "notes_on_the_results": {"doubts": ["Another proposed path, which might be lower, came to nothing in DFT.", "Its saddle is very loose, or another motion's."]}}}, "Al₂O₃": {"form": "a layer of C₂H₃O₂ from AcOH, held by O–Al bonds, in place of some of the face's OH (AcOH + OH* → C₂H₃O₂* + H₂O)", "height_Å": 2.7, "bonds_to_the_face": {"O–Al": {"for_each_molecule": 1.7, "mean_Å": 1.9}}, "hydrogen_bonds": {"the face's O–H to its O": {"for_each_molecule": 0.3, "mean_Å": 1.66}}, "share_of_the_face_hidden_from_above": 0.86, "widest_opening_from_above_Å": 1.9, "widest_opening_with_one_missing_Å": 3.0, "face's_protons_left_in_the_cell": {"O–H": 2}, "energy_of_adding_the_first_eV": {"r²SCAN+rVV10": -0.81, "rev-vdW-DF2": -0.65, "optB88-vdW": -0.74, "HSE06-D3(BJ)": -0.77, "ωB97M-V": -0.88, "spread": "0.23 eV (28%)"}, "loss_by_heat": {"equation": "C₂H₃O₂* + H* → AcOH", "doubts": ["Some of these results are doubtful; see the notes after them."], "reaction_energy_with_the_by_product_in_the_gas_eV": {"r²SCAN+rVV10": 1.82, "rev-vdW-DF2": 1.57, "optB88-vdW": 1.78, "HSE06-D3(BJ)": 1.63, "ωB97M-V": 1.86, "spread": "0.29 eV (16%)"}, "vibrations": "calculated and estimated", "notes_on_the_results": {"doubts": ["Its top has no imaginary vibration among the atoms that were moved, so it's very flat, or needs more of the face to move.", "Bonds other than its own changed too, and the energies include that.", "The step C₂H₃O₂* + H* → AcOH uses up a cell's 2 remaining acidic H, so by itself it can take at most 2 of its 6 molecules, and only thins the layer.", "The layer is crowded, in that its weakest molecule gains 1.1 eV less than a lone one in r²SCAN+rVV10. Any one molecule's loss can relieve that, so a fast loss may only thin the layer."]}}, "loss_by_H₂": {"equation": "C₂H₃O₂* + H₂ → AcOH + H*", "doubts": ["Some of these results are doubtful; see the notes after them."], "reaction_energy_with_the_by_product_in_the_gas_eV": {"r²SCAN+rVV10": 1.91, "rev-vdW-DF2": 1.73, "optB88-vdW": 1.91, "HSE06-D3(BJ)": 1.75, "ωB97M-V": 1.89, "spread": "0.18 eV (9%)"}, "vibrations": "calculated", "log10_rate_per_molecule_per_second": {"r²SCAN+rVV10": [-6.9, -4.8], "rev-vdW-DF2": [-6.7, -4.8], "optB88-vdW": [-7.1], "HSE06-D3(BJ)": [-9.6, -6.7, -4.8], "ωB97M-V": [-11.1, -7.9, -5.9]}, "notes_on_the_results": {"doubts": ["The layer is crowded, in that its weakest molecule gains 1.1 eV less than a lone one in r²SCAN+rVV10. Any one molecule's loss can relieve that, so a fast loss may only thin the layer."]}}, "notes_on_the_results": {"doubts": ["At 200 °C, with the inhibitor at 100 Pa and what it gives off at 0.1 Pa, this layer's free energy is up to 0.5 eV a cell above that of a layer of 4 molecules, by r²SCAN+rVV10 and a lone molecule's thermal terms. So it would fill only with more of the inhibitor, or less of that gas."]}}}, "precursor_on_a_full_layer": {"TiN(100)": {"doubts": ["Some of these results are doubtful; see the notes after them."], "whole_molecule": {"held_by": "the charge that it has traded with the surface, with no bond or hydrogen bond, going by distances", "shortest_distances_Å": {"its Cl to an inhibitor's H": 2.58}, "height_of_its_Mo_above_the_undisturbed_layer's_highest_heavy_atom_Å": 2.4, "bader_charge_of_the_bound_molecule_e": -0.87, "binding_energy_eV": {"r²SCAN+rVV10": -2.05, "rev-vdW-DF2": -1.46, "optB88-vdW": -1.73, "spread": "0.59 eV (29%)"}, "vibrations": "estimated", "desorption": {"log10_prefactor_per_second_at_400_C": 16.8, "log10_rate_constant_per_second": {"r²SCAN+rVV10": [-1.6, 2.6, 5.2], "rev-vdW-DF2": [4.2, 7.0, 8.8], "optB88-vdW": [1.5, 5.0, 7.1], "spread": [5.8, 4.4, 3.6]}}}, "note_on_the_rates": "They take the molecule to wait as the bound ion, whose coverage isn't known. An empty site's rate, which is an upper limit, has a log10 of -3.7 at 400 °C in r²SCAN+rVV10.", "notes_on_the_results": {"doubts": ["The bound precursor is partly or wholly an ion, with no bond to the face or the layer. Such ions repel, so this binding holds only for about one to a cell, and doesn't show that they would fill the sites. No hybrid checked that transfer of charge, which semilocal functionals tend to overstate."]}}, "Al₂O₃": {"note": "These take the layer as given, though r²SCAN+rVV10 doesn't show it to stay at 400 or 550 °C.", "whole_molecule": {"held_by": "bonding of its Mo to an inhibitor's O", "shortest_distances_Å": {"its Mo to an inhibitor's O": 2.07}, "height_of_its_Mo_above_the_undisturbed_layer's_highest_heavy_atom_Å": 0.7, "bader_charge_of_the_bound_molecule_e": -0.15, "binding_energy_eV": {"r²SCAN+rVV10": -1.28, "rev-vdW-DF2": -0.94, "optB88-vdW": -1.24, "HSE06-D3(BJ)": -1.22, "spread": "0.34 eV (27%)"}, "vibrations": "estimated", "desorption": {"log10_prefactor_per_second_at_400_C": 17.4, "log10_rate_constant_per_second": {"r²SCAN+rVV10": [6.4, 8.8, 10.4], "rev-vdW-DF2": [11.4], "optB88-vdW": [6.8, 9.2], "HSE06-D3(BJ)": [7.0, 9.3, 10.8]}}}, "fastest_reaction_by_r²SCAN+rVV10_at_400_C": {"equation": "[C₂H₃O₂]* + MoCl₅ → Cl* + [C₂H₃O₂]MoCl₄*, where the inhibitor's group is in square brackets", "doubts": ["Some of these results are doubtful; see the notes after them."], "sort": "an attack at the O that anchors the inhibitor, with a ligand going to the face's Al", "lengths_at_its_top_Å": {"Mo–Cl, parting": 3.36, "Mo–O, forming": 2.25, "Cl–Al, forming": 2.37}, "reaction_energy_eV": {"r²SCAN+rVV10": -0.22, "rev-vdW-DF2": 0.03, "optB88-vdW": -0.25, "HSE06-D3(BJ)": -0.15, "spread": "0.28 eV (127%)"}, "vibrations": "estimated", "log10_prefactor_per_second_at_400_C": 13.2, "notes_on_the_results": {"doubts": ["By r²SCAN+rVV10 at 400 °C its product mostly falls back, so its rate rests on the assumed further step, and would be higher if that is quicker.", "Its saddle wasn't followed down to the reactants and the products.", "The search met a form of the layer that lies 0.28 eV below the one that it was given, and its energies count from that.", "Other bonds changed too, or an inhibitor was pushed up, and the energies include that."]}}, "other_reactions": [{"equation": "O–H* + MoCl₅ → O–MoCl₄* + HCl", "doubts": ["Its way in between the inhibitors wasn't followed all the way from the gas, and may have a higher point.", "Some of these results are doubtful; see the notes after them."], "r²SCAN+rVV10": {"reaction_energy_with_the_by_product_in_the_gas_eV": 0.97}, "notes_on_the_results": {"doubts": ["Its saddle wasn't followed down to the reactants and the products.", "Its product has a MoOCl₄ with no bond to the face or the layer. Whether that would stay wasn't calculated.", "The search met a form of the layer that lies 0.28 eV below the one that it was given, and its energies count from that.", "The search moved inhibitors by up to 2.1 Å across the face, and the energies include that. No barrier to those moves was calculated, so the layer may block more than this shows.", "The search drew one of the face's own O atoms 2.0 Å up, and the energies include that. No barrier to that was calculated.", "The search drew one of the face's own O atoms 3.0 Å up in the products, and the energies include that. No barrier to that was calculated.", "Other bonds changed too, or an inhibitor was pushed up, and the energies include that."]}}], "notes_on_the_results": {"doubts": ["The search met a form of the layer that lies 0.28 eV below the one that it was given, and its energies count from that."]}}}, "precursor_on_a_layer_with_one_molecule_missing": {"TiN(100)": {"whole_molecule": {"held_by": "bonding of its Cl to the face's Ti", "shortest_distances_Å": {"its Cl to the face's Ti": 2.43}, "height_of_its_Mo_above_the_undisturbed_layer's_highest_heavy_atom_Å": 0.1, "bader_charge_of_the_bound_molecule_e": -1.33, "binding_energy_eV": {"r²SCAN+rVV10": -3.75, "rev-vdW-DF2": -2.8, "optB88-vdW": -3.2, "spread": "0.95 eV (25%)"}, "vibrations": "estimated", "desorption": {"log10_prefactor_per_second_at_400_C": 19.3, "log10_rate_constant_per_second": {"r²SCAN+rVV10": [-16.1, -8.2, -3.2], "rev-vdW-DF2": [-6.9, -1.0, 2.7], "optB88-vdW": [-10.8, -4.0, 0.2], "spread": [9.2, 7.2, 5.9]}}}, "reactions": "The products of scission of its Mo–Cl bond didn't keep their bonds as DFT relaxed them. The products of an attack at the O that anchors the inhibitor, with a ligand going to the face's Ti didn't keep their bonds as DFT relaxed them."}, "Al₂O₃": {"note": "These take the layer as given, though r²SCAN+rVV10 doesn't show it to stay at 400 or 550 °C.", "doubts": ["Some of these results are doubtful; see the notes after them."], "not_searched": ["The products of an attack at the O that anchors the inhibitor, with a ligand going to the face's Al didn't keep their bonds as DFT relaxed them."], "whole_molecule": {"held_by": "bonding of its Mo to an inhibitor's O", "shortest_distances_Å": {"its Mo to an inhibitor's O": 2.01}, "height_of_its_Mo_above_the_undisturbed_layer's_highest_heavy_atom_Å": 0.0, "bader_charge_of_the_bound_molecule_e": -0.23, "binding_energy_eV": {"r²SCAN+rVV10": -1.26, "rev-vdW-DF2": -1.02, "optB88-vdW": -1.31, "HSE06-D3(BJ)": -1.33, "spread": "0.31 eV (25%)"}, "vibrations": "estimated", "desorption": {"log10_prefactor_per_second_at_400_C": 17.4, "log10_rate_constant_per_second": {"r²SCAN+rVV10": [6.6, 9.1, 10.5], "rev-vdW-DF2": [8.9, 10.8, 12.0], "optB88-vdW": [6.1, 8.6, 10.2], "HSE06-D3(BJ)": [6.0, 8.5, 10.1], "spread": [2.9, 2.3, 1.9]}}}, "notes_on_the_results": {"doubts": ["The search met a form of the layer that lies 0.39 eV below the one that it was given, and its energies count from that.", "Other bonds changed too, or an inhibitor was pushed up, and the energies include that.", "D3's coefficients for Mo switch near these structures, by a step of about 0.12 eV for each such atom, so HSE06-D3(BJ)'s values are less sure."]}}}, "comparison": {"about": "These are calculated steps on ideal slabs, and no forecast of whether or where a film grows, even where the methods agree. A rule that we built on such steps called 22 of 50 published cases of selective deposition rightly (44%), where always saying “no selectivity” gets 25. What follows comes from the same states as the rates above. The precursor's uptake is how often an empty site gains it for at least a second. Where the bound molecule stays that long, every collision is assumed to count, less any that a calculated saddle before that state turns back. Otherwise it's the collisions times the chance of its likeliest reaction that leaves its central atom there. It has a range where a product can fall back or carry that atom off, or where the whole molecule, if it ignored its neighbours, would fill most sites but leaves within a second, as the further step that uses that state up takes a second or no time. Where r²SCAN+rVV10 has a by-product leave within that second, its calculated exit is the further step, and gives no range. By our own criterion the inhibitor stays where a lone molecule takes the layer's form within 100 s at 100 Pa, and then can't return to the gas within a second. A form that loses an H to a metal, or an acidic one to a bare metallic nitride's N or a metal's adsorbed O (whose hop to the metal is assumed), stays instead unless it's over 0.2 eV uphill in free energy, with that H adsorbed or gone as H₂ at 0.1 Pa, and always where we lack the H's energy. The layer is then taken to be complete, unless heat removes one of its molecules, or takes one over the top of a scission on a metal (other than a β hydrogen's), within a second, which may only thin it, and the precursor then has no rate. Nor has it where a form that wouldn't last crosses such a top, or loses one of two fragments other than H, sooner than it returns to the gas. Otherwise, where no form stays the surface is taken to be clean, though a few molecules may still break there, and where only another form does, whose layer wasn't calculated, the precursor has no rate. A layer is full by our own cut-off on what a further molecule gains, and a missing molecule's site is as it was before the inhibitor came. Further bonds, cross-links and reactions of a molecule's leftover ligands are left out, and only a few sorts of loss were searched. A form that has given off a by-product is assumed not to return, though on a hydroxylated oxide it might, by taking a neighbouring OH's proton.", "the_inhibitor's_fate": {"TiN(100)": {"note": "These leave out a possible way of decomposing, which wasn't searched.", "r²SCAN+rVV10": ["stays", "stays", "stays"], "rev-vdW-DF2": ["stays", "stays", "stays"], "optB88-vdW": ["stays", "stays", "may decompose"]}, "Al₂O₃": {"rev-vdW-DF2": ["stays but may not fill its layer", "is thinned by heat", "is thinned by heat"], "optB88-vdW": ["stays but may not fill its layer", "is thinned by heat", "is thinned by heat"], "ωB97M-V": ["stays but may not fill its layer", "stays", "is thinned by heat"]}}, "log10_of_the_precursor's_uptake_on_TiN(100)_over_that_on_Al₂O₃": {"without the inhibitor": {"r²SCAN+rVV10": [0.0, 0.0, 0.0], "rev-vdW-DF2": [0.0, 0.0, 0.0], "optB88-vdW": [0.0, 0.0, 0.0], "spread": [0.0, 0.0, 0.0]}}, "at_400_C": {"the inhibitor": "By r²SCAN+rVV10, on TiN(100) the inhibitor stays, and on Al₂O₃ it is thinned by heat. On TiN(100) the layer's form lasts only if the H that it loses is carried off. On TiN(100) the layer may decompose far sooner than calculated, by a scission that wasn't searched. On Al₂O₃ heat removes a better-held molecule of the layer in very roughly 10^0 s (C₂H₃O₂* + H* → AcOH, +1.8 eV), but that uses up the acidic H, and so only thins it. What that leaves can differ from the calculated gap. By HSE06-D3(BJ), on Al₂O₃ it stays but may not fill its layer. By ωB97M-V, on Al₂O₃ it stays.", "without the inhibitor": "By r²SCAN+rVV10, on TiN(100) the precursor binds by 6.6 eV and stays, and is assumed to be taken up at every collision, which is an upper limit, as any barrier on its way in is left out. On Al₂O₃ the precursor is taken up by reacting (O–H* + MoCl₅ → O–MoCl₄* + HCl), at about 10^4 s⁻¹. On Al₂O₃ part of that reaction's way has no calculated top, so the rate may be too high. Its calculated uptake is within tenfold on the two by all 3 methods. It's over 1 s⁻¹ on both by all 3 methods."}}, "run_times": {"about": "Measured hours of all the calculations that this pair draws on, most of which other records share. A card is a GPU.", "programs": ["dft", "dft", "PET-MAD-S 1.6.0", "dft-python", "simple-dftd3 1.7"], "r²SCAN+rVV10": {"core_hours": 1642.91}, "rev-vdW-DF2": {"core_hours": 125.94}, "optB88-vdW": {"core_hours": 188.68}, "HSE06-D3(BJ)": {"core_hours": 6.82, "card_hours": 0.27}, "ωB97M-V": {"core_hours": 5.51, "card_hours": 0.23}, "searches, and other runs": {"core_hours": 1015.32, "card_hours": 0.33}}}